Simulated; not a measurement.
{"formula": "NaErS2", "space_group": "R-3m", "property": "Seebeck coefficient against doping and temperature", "of": {"carriers": "holes"}, "method": {"name": "Boltzmann equation at a constant relaxation time, on r²SCAN's bands with spin–orbit coupling", "program": "VASP 6.6.1 and BoltzTraP2 26.3.1", "known_error": "In our only tests with gaps over 1 eV in r²SCAN, on three oxides and TiCoSb, whose gaps reach 2.2 eV, it fell short of all 14 measured coefficients, typically by a third."}, "notes": ["The bands are VASP's, with its own PAW files, since our DFT code can't give spin–orbit coupling with the PAW files that we made to hold 4f in the core. So their gap without the coupling can differ from the ground state's.", "BoltzTraP2 interpolated the bands from 242 k-points that symmetry leaves distinct, and misses further points near the edges by about 1 meV.", "Each mass is that of one parabolic band with as many holes and the same conductivity or Seebeck coefficient.", "The values without an axis are for grains of all orientations side by side.", "While one sign of carrier conducts, the coefficient depends on how the relaxation time changes with energy, and not on its length. The second set of values has scattering in proportion to the density of states, which in doped crystals missed measurements by more, nearly always falling short, and sometimes had the wrong sign.", "Doping only moves the Fermi level in the static crystal's bands, which is crude at 10²¹ per cm³. Phonon drag and polarons are left out, and whether the crystal can be so doped or so heated isn't calculated.", "The remaining notes are on the crystal's structure and ground state.", "Er is calculated as trivalent, with its 4f electrons held in the core, so their moment and levels are left out. Its PAW file is pslibrary's, regenerated with an added f projector that was set by agreement with VASP.", "The gap in r²SCAN is usually too narrow, but the 4f levels that are left out, above all Pr's and Tb's, can really lie inside a wide gap, and make the real one narrower still."], "caution": "The crystal's structure or ground state is in some doubt; see the notes after the results.", "values": {"net_doping_per_cm3": [1e+18, 1e+19, 1e+20, 1e+21], "seebeck_coefficient_microvolt_per_K": {"300 K": [512, 320, 166, 86], "600 K": [674, 477, 291, 143], "900 K": [751, 553, 359, 182]}, "seebeck_coefficient_with_scattering_by_density_of_states_microvolt_per_K": {"300 K": [415, 223, 63, 48], "600 K": [547, 350, 169, 80], "900 K": [635, 438, 248, 112]}, "seebeck_coefficient_by_axis_microvolt_per_K": {"a": {"300 K": [507, 314, 158, 83], "600 K": [664, 467, 282, 140], "900 K": [746, 548, 354, 182]}, "c": {"300 K": [570, 379, 231, 96], "600 K": [729, 531, 338, 150], "900 K": [773, 575, 377, 181]}}, "conductivity_over_relaxation_time_1e18_per_ohm_m_s": {"300 K": [0.03, 0.29, 2.4, 18], "600 K": [0.022, 0.21, 2.1, 18], "900 K": [0.019, 0.19, 1.9, 17]}, "conductivity_over_relaxation_time_by_axis_1e18_per_ohm_m_s": {"a": {"300 K": [0.04, 0.39, 3.3, 21], "600 K": [0.028, 0.27, 2.6, 21], "900 K": [0.023, 0.23, 2.3, 21]}, "c": {"300 K": [0.0077, 0.077, 0.8, 11], "600 K": [0.0096, 0.096, 0.98, 11], "900 K": [0.01, 0.1, 1.0, 10]}}, "fermi_level_below_the_valence_band_top_eV": {"300 K": [-0.09, -0.02, 0.05, 0.18], "600 K": [-0.25, -0.13, -0.01, 0.16], "900 K": [-0.45, -0.27, -0.09, 0.13]}, "conductivity_mass_in_electron_masses": {"300 K": [0.95, 0.98, 1.2, 1.6], "600 K": [1.3, 1.3, 1.4, 1.6], "900 K": [1.5, 1.5, 1.5, 1.6]}, "seebeck_mass_in_electron_masses": {"300 K": [1.2, 1.2, 1.5, 3.0], "600 K": [2.0, 2.0, 2.2, 2.8], "900 K": [2.4, 2.5, 2.5, 2.7]}, "highest_power_factor_over_relaxation_time_1e10_W_per_m_K2_s": {"300 K": 13, "600 K": 36, "900 K": 57}, "doping_at_that_power_factor_per_cm3": {"300 K": 1e+21, "600 K": 1e+21, "900 K": 1e+21}, "seebeck_coefficient_at_that_power_factor_microvolt_per_K": {"300 K": 86, "600 K": 143, "900 K": 182}, "with_a_coefficient_of_at_least_100_microvolt_per_K": {"highest_power_factor_over_relaxation_time_1e10_W_per_m_K2_s": {"300 K": 12}, "doping_at_that_power_factor_per_cm3": {"300 K": 6e+20}, "seebeck_coefficient_at_that_power_factor_microvolt_per_K": {"300 K": 101}}, "gap_of_these_bands_eV": 2.66}, "structure": {"cell": {"a": 3.931, "c": 19.821}, "sites": [["Na", "3a", 0, 0, 0], ["Er", "3b", 0, 0, 0.5], ["S", "6c", 0, 0, 0.2421]], "relaxed_in": "r²SCAN", "starting_structure": "a measured one from the Crystallography Open Database"}, "ground_state": {"method": "r²SCAN", "program": "our DFT code", "energy_above_hull_meV_per_atom": 0, "magnetic_order_without_4f_moments": "none"}, "notes_on_the_results": {"notes": ["The bands have a gap of 2.66 eV, against a gap of 2.72 eV without spin–orbit coupling. The 4f electrons of Er are held in the core. That leaves out their moments, which would scatter the carriers, and their levels, which may lie in the gap and trap them.", "Within 0.3 eV of their top, the valence bands have maxima at Γ (one valley), at Γ (one valley, 0.08 eV lower) and at Γ (one valley, 0.24 eV lower).", "The highest power factor is sought among the dopings of 10¹⁷ to 10²¹ per cm³ that give the coefficient the carriers' own sign, and leave the Fermi level within 0.5 eV of the gap. At 300, 600 and 900 K it is still rising at one of those limits. At 300 K its coefficient is under 100 μV/K in size, so the carriers' own conduction of heat would leave a poor thermoelectric.", "The remaining notes are on the crystal's structure and ground state.", "Learned potentials relaxed some other structures of this formula and put them higher, and DFT didn't calculate them, so one may still be lower."]}, "run_times": {"this_property": ["VASP, r²SCAN single point, 2 runs (4 atoms): 28 s (64 k-points, light settings) and 71 s (256 k-points) on 4 vCPUs (AMD EPYC).", "VASP, r²SCAN single point with band energies (4 atoms, 108 k-points, bands at 96 k-points): 2.4 min on 4 vCPUs (AMD EPYC).", "VASP, r²SCAN+SOC single point with band energies, 3 runs (4 atoms, 108 k-points): from 3.4 min (bands at 58 k-points) to 4.9 min (bands at 149 k-points) on 16 vCPUs, summing to 12 min.", "BoltzTraP2, band interpolation and Boltzmann transport (4 atoms, 4 bands, 242 irreducible k-points): 5 s on 4 vCPUs (Intel Xeon).", "BoltzTraP2, band interpolation and search for valleys (4 atoms, 4 bands, 242 irreducible k-points): 4 s on 4 vCPUs (Intel Xeon).", "Together these used 3.5 vCPU-hours."]}}